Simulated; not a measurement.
{"formula": "Ba3Sr2In3", "space_group": "Immm", "property": "plasma frequency and Fermi velocity", "method": {"name": "r²SCAN", "program": "The DFT code and BoltzTraP2 26.3.1", "known_error": "In our tests on 28 metals, its plasma frequencies missed the measured ones by 13% in the median and were mostly too high, most of all in the magnets Fe and FeSn, at 1.7 and 2.6 times the measured."}, "notes": ["BoltzTraP2 interpolated the bands from 430 irreducible k-points. The sums over the Fermi surface are at 300 K, without spin–orbit coupling. The plasma frequency is Drude's, unscreened. All electrons are taken to have one mean free path λ, which isn't calculated. Correlations that make electrons heavier are left out.", "These are the figures of the magnetic order that is given, and can change much with that order."], "caution": "The crystal's structure or ground state is in some doubt; see the notes after the results.", "values": {"plasma_frequency_eV": 2.47, "rms_fermi_velocity_1e5_m_per_s": 3.77, "resistivity_times_mean_free_path_1e-16_ohm_m2": 33.2, "lowest_plasma_frequency_eV": 0.99, "highest_plasma_frequency_eV": 3.6, "resistivity_times_mean_free_path_along_best_axis_1e-16_ohm_m2": 17.3, "resistivity_times_mean_free_path_along_worst_axis_1e-16_ohm_m2": 164}, "structure": {"cell": {"a": 4.274, "b": 6.208, "c": 25.885}, "sites": [["Ba", "2a", 0, 0, 0], ["Ba", "4j", 0.5, 0, 0.386], ["Sr", "4i", 0, 0, 0.2206], ["In", "2c", 0.5, 0.5, 0], ["In", "4j", 0.5, 0, 0.1162]], "relaxed_in": "r²SCAN", "starting_structure": "a calculated one from the Alexandria database"}, "ground_state": {"method": "r²SCAN", "program": "dft", "energy_above_hull_meV_per_atom": 78, "magnetic_order": "antiferromagnetic"}, "notes_on_the_results": {"notes": ["The plasma frequency is 3.60 eV along a, 2.08 along b and 0.99 along c, with a root mean square of 2.47. On their own k-mesh, these sums have 0.70 states per eV and atom at the Fermi level.", "The resistivity times λ is 17.3 × 10⁻¹⁶ Ω m² along a, 37.7 along b and 164 along c, with a harmonic mean of 33.2.", "The remaining notes are on the crystal's structure and ground state.", "Only some starts reach its moments, and DFT often gives such a metal moments that the real one lacks, so this one's may not be real."]}, "run_times": {"this_property": ["r²SCAN single point with band energies, 7 runs (16 atoms, 168 k-points, spin-polarised): from 57 s (bands at 35 k-points) to 3.5 min (bands at 320 k-points) on 16 vCPUs (AMD EPYC), summing to 16 min.", "BoltzTraP2, band interpolation and Boltzmann transport, 4 runs (16 atoms, 28 bands): from 5 s (35 irreducible k-points) to 8 s (430 irreducible k-points) on 4 vCPUs (AMD EPYC), summing to 27 s.", "Together these used 4.3 vCPU-hours."]}}